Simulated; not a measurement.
{"material": "amorphous SiO₂/largely crystalline HfO₂ with an oxide layer of 50% Dy and 50% Mg", "family": "dipole layers between amorphous silica and largely crystalline hafnia", "design": {"dopant": "Mg", "codopant": "Dy", "share": 50}, "added_cations_1e14_per_cm2": {"Dy": 3.63, "Mg": 3.63}, "method": "Learned potentials made this structure. NEP89 quenched the two films, and PET-MAD relaxed them, and then, with every mass set to 25 u, melted the middle of the stack at 5000 K, held it at 3200 K for 4.5 ps, cooled it to 1400 K in 9 ps and then to 100 K, and relaxed it. r²SCAN in our DFT code at 500 eV (PAW, Γ point, dipole correction) then relaxed it for up to 12 steps, towards 0.12 eV/Å. Atoms tagged 0 stayed where the potentials put them, and those tagged 2 moved as one body. The undoped stacks' and crystalline oxides' values were calculated beforehand in our DFT code, with the same PAW files. A threshold shift is the vacuum step of a blank, which is the same stack with a layer of HfO₂, less this stack's. The learned potential is poor for open 4f shells, so it melted Y in place of Dy, and only the DFT relaxation tells the two apart. There Dy is trivalent, with its 4f electrons held in the core, so their levels are left out of the gap.", "check_against_measurements": "This method missed its check: for six elements, differences between mean shifts were 0.32 V off, where 0.25 was allowed and predicting no change gives 0.44. That supports a large change's direction, and not its size. The other quantities are unchecked. Measured with Dy alone, in other stacks: about −0.25 V from a 1 nm cap, of which an unknown share reached the interface (Van Elshocht et al., Journal of Vacuum Science and Technology B 27, 209, 2009).", "limits": "There is no silicon channel, gate metal or fixed charge, and the layer was put at the interface by hand. The potentials have no explicit long-range electrostatics. PET-MAD's energies favour large dipoles more than r²SCAN's do, so it probably exaggerates differences between layers. The slab's free faces can set its gap. The melt's height is fixed by an assumed volume for each oxide, which the added thickness mostly repeats.", "note": "This is one small glass. Its step scatters from glass to glass by 0.6 to 1.2 V, depending on the layer, so only the mean of many is a prediction. A state's shares are as our DFT code divides it among the atoms, and another division would give other shares.", "caution": "Some of these results are doubtful; see the notes after them.", "zero_of_the_shifts": "The blank only adds HfO₂ to HfO₂, which should shift nothing, yet its vacuum step lies 0.26 ± 0.05 V from that of the stack with no layer, for an unknown cause. So the zero of these shifts is unsure by about that much, and those from the blank were mostly more negative than the measured ones.", "threshold_shift_of_all_cells_V": {"mean": -0.388, "standard_error": 0.078, "cells": 128, "mean_from_the_stack_with_no_layer": -0.124}, "r2SCAN": {"vacuum_step_hafnia_less_silica_eV": -1.225, "slab_gap_eV": 3.953, "highest_filled_state_shares": {"O": 0.93, "Si": 0.0, "Hf": 0.05, "Mg": 0.01, "Dy": 0.0}, "lowest_empty_state_shares": {"O": 0.39, "Si": 0.0, "Hf": 0.61, "Mg": 0.0, "Dy": 0.0}, "threshold_shift_V": -0.778, "largest_force_left_eV_per_angstrom": 0.11, "dopants": {"Dy": {"effective_coordination_number": 5.48, "oxygen_bond_angstrom": 2.275, "share_of_its_oxygens_on_Si": 0.4, "share_of_its_oxygens_on_Hf": 0.8}, "Mg": {"effective_coordination_number": 4.13, "oxygen_bond_angstrom": 1.995, "share_of_its_oxygens_on_Si": 0.56, "share_of_its_oxygens_on_Hf": 0.56}}, "Si_O_Si_bridges": 39, "oxygens_on_one_Si": 18, "O_O_bonds": 0}, "structure_from_the_learned_potentials": {"cell_angstrom": [10.5, 10.5, 30.0], "elements": "O O Si O Si Si Si O O O O Si O O O O O O O Si O Si O Si O Si Si O O Si O Si O O O O O Si O O Si O Si Si O O Si O O O O Si Si O O O Si O Si O O O O O O O O Si O Si Si O Hf O O Hf O Hf O O Hf O Hf O O O O O Hf Hf O O Hf O O O O Hf O O Hf O O O O O O O Hf Hf O O O O Hf O Hf O Hf Hf O O Hf Hf Hf O O Hf O O Hf O Hf O O O O Hf O Hf O O O O Mg O O O Mg Mg Dy Dy O Dy O Dy O Mg O O O O", "tags": "011100011011011010010101011011011011110001000101111110110001100010011101221111111222212112211211212112111122122121222221122211212222211122112121111111111111111111", "positions_angstrom": [[1.367, 3.552, 9.53], [3.171, 8.273, 13.694], [6.727, 5.122, 10.018], [3.823, 5.994, 12.657], [2.68, 0.043, 7.734], [1.785, 3.06, 8.033], [7.221, 2.867, 6.418], [1.481, 3.269, 17.255], [7.024, 9.093, 14.577], [1.906, 1.447, 7.966], [7.548, 1.65, 10.688], [4.829, 7.005, 11.831], [5.672, 4.278, 9.121], [3.954, 0.059, 12.531], [5.81, 7.771, 12.816], [3.459, 10.0, 9.08], [0.107, 2.988, 12.037], [0.466, 3.497, 7.108], [2.461, 7.602, 9.06], [2.811, 6.701, 13.887], [6.526, 1.433, 6.017], [2.805, 10.29, 16.292], [8.234, 2.994, 7.77], [7.859, 0.083, 10.789], [9.153, 5.465, 7.04], [7.089, 8.725, 12.964], [9.768, 2.6, 13.367], [6.089, 9.77, 7.251], [1.296, 9.681, 12.425], [7.17, 2.777, 11.801], [8.081, 5.749, 9.359], [0.515, 10.284, 11.08], [1.226, 1.161, 10.684], [5.876, 3.805, 6.631], [2.743, 0.183, 14.676], [4.618, 6.882, 17.584], [5.707, 6.116, 10.828], [1.405, 2.762, 11.022], [10.291, 7.312, 8.354], [7.688, 7.738, 7.829], [4.943, 3.433, 7.942], [9.815, 1.075, 13.955], [8.811, 6.591, 8.161], [9.366, 3.856, 6.888], [3.839, 0.305, 6.587], [3.869, 8.107, 11.152], [5.399, 0.698, 6.983], [2.73, 3.133, 11.777], [8.324, 4.224, 16.43], [6.08, 5.882, 14.99], [4.178, 0.376, 16.94], [3.259, 7.706, 17.51], [9.607, 4.743, 15.526], [5.242, 8.067, 9.041], [7.382, 4.21, 11.138], [1.263, 6.526, 13.725], [3.756, 8.474, 9.612], [8.5, 3.417, 5.499], [6.584, 8.789, 8.418], [5.652, 2.612, 12.292], [2.826, 8.624, 16.244], [1.533, 9.385, 7.438], [3.312, 3.668, 7.731], [7.314, 9.8, 9.467], [6.989, 10.057, 12.08], [0.505, 9.265, 9.831], [5.182, 1.82, 8.174], [2.769, 9.78, 13.236], [8.191, 2.808, 13.052], [4.77, 4.968, 15.4], [1.046, 8.33, 8.617], [9.398, 10.415, 11.279], [8.384, 9.589, 22.967], [4.886, 0.525, 24.494], [6.437, 9.368, 18.832], [8.544, 0.102, 15.114], [1.46, 6.73, 20.586], [5.116, 5.331, 18.868], [9.88, 6.531, 19.036], [1.401, 9.347, 20.823], [9.927, 2.791, 20.393], [10.132, 5.457, 22.685], [1.38, 4.338, 22.971], [3.134, 0.201, 22.682], [3.132, 5.448, 22.676], [1.433, 0.173, 17.026], [10.134, 0.206, 22.674], [6.799, 4.0, 18.691], [1.267, 4.761, 18.343], [6.634, 6.924, 24.067], [1.382, 0.523, 24.495], [3.25, 8.891, 18.714], [4.786, 0.208, 19.034], [1.38, 2.965, 24.445], [3.264, 4.43, 18.981], [9.851, 3.934, 18.744], [4.879, 2.967, 24.449], [8.409, 5.366, 18.332], [3.132, 2.923, 22.489], [4.788, 9.371, 20.829], [6.68, 2.743, 20.349], [8.381, 5.777, 24.501], [8.264, 1.506, 20.558], [1.345, 3.656, 20.635], [5.109, 4.348, 16.867], [10.442, 1.282, 19.182], [10.133, 8.18, 22.488], [6.633, 8.178, 22.484], [6.435, 8.08, 20.324], [10.134, 6.927, 24.073], [4.883, 5.775, 24.49], [4.684, 6.799, 20.3], [10.134, 2.93, 22.487], [8.906, 0.92, 16.854], [3.134, 6.922, 24.064], [3.133, 8.174, 22.48], [10.135, 1.673, 24.069], [6.635, 0.206, 22.677], [6.634, 1.671, 24.072], [3.285, 2.875, 20.341], [8.386, 8.915, 20.729], [8.384, 0.523, 24.495], [1.383, 9.588, 22.966], [3.134, 1.672, 24.073], [10.329, 7.949, 20.39], [5.024, 4.125, 20.764], [8.383, 8.219, 24.441], [3.027, 7.881, 20.509], [4.882, 8.216, 24.438], [8.385, 2.965, 24.443], [4.883, 4.334, 22.97], [6.634, 5.453, 22.679], [8.384, 4.34, 22.972], [4.58, 3.642, 14.451], [10.206, 3.532, 14.643], [8.342, 4.091, 20.887], [1.386, 8.217, 24.439], [4.885, 9.588, 22.966], [8.394, 7.824, 12.87], [7.59, 7.104, 15.154], [1.385, 5.776, 24.496], [10.284, 9.104, 18.713], [6.628, 2.926, 22.492], [6.798, 1.231, 15.065], [4.198, 3.98, 12.504], [6.445, 1.436, 18.511], [2.92, 1.177, 19.369], [9.551, 8.728, 15.25], [1.396, 10.443, 19.077], [10.146, 7.5, 13.631], [10.47, 7.726, 17.03], [4.888, 1.38, 13.957], [3.456, 5.946, 15.185], [6.729, 2.688, 16.76], [8.214, 6.981, 16.981], [8.44, 0.04, 18.967], [9.101, 5.937, 14.526], [0.289, 1.771, 17.248], [6.977, 6.411, 19.348], [1.966, 6.77, 17.812], [0.05, 5.475, 16.627], [5.003, 1.604, 20.556]]}, "structure_after_r2SCAN": {"cell_angstrom": [10.5, 10.5, 30.0], "elements": "O O Si O Si Si Si O O O O Si O O O O O O O Si O Si O Si O Si Si O O Si O Si O O O O O Si O O Si O Si Si O O Si O O O O Si Si O O O Si O Si O O O O O O O O Si O Si Si O Hf O O Hf O Hf O O Hf O Hf O O O O O Hf Hf O O Hf O O O O Hf O O Hf O O O O O O O Hf Hf O O O O Hf O Hf O Hf Hf O O Hf Hf Hf O O Hf O O Hf O Hf O O O O Hf O Hf O O O O Mg O O O Mg Mg Dy Dy O Dy O Dy O Mg O O O O", "tags": "011100011011011010010101011011011011110001000101111110110001100010011101221111111222212112211211212112111122122121222221122211212222211122112121111111111111111111", "positions_angstrom": [[1.367, 3.552, 9.53], [3.082, 8.202, 13.692], [6.728, 5.113, 10.031], [3.751, 5.943, 12.629], [2.68, 0.043, 7.734], [1.785, 3.06, 8.033], [7.221, 2.867, 6.418], [1.357, 3.163, 17.331], [6.933, 9.031, 14.603], [1.906, 1.447, 7.966], [7.538, 1.607, 10.728], [4.772, 6.961, 11.836], [5.672, 4.278, 9.121], [3.922, -0.014, 12.542], [5.702, 7.73, 12.866], [3.459, 10.0, 9.08], [0.074, 2.944, 12.068], [0.466, 3.497, 7.108], [2.461, 7.602, 9.06], [2.733, 6.627, 13.868], [6.526, 1.433, 6.017], [2.736, 10.2, 16.314], [8.234, 2.994, 7.77], [7.837, 0.037, 10.821], [9.153, 5.465, 7.04], [6.998, 8.658, 12.995], [9.722, 2.54, 13.391], [6.089, 9.77, 7.251], [1.275, 9.686, 12.423], [7.146, 2.749, 11.814], [8.081, 5.749, 9.359], [0.488, 10.267, 11.088], [1.156, 1.153, 10.655], [5.876, 3.805, 6.631], [2.702, 0.11, 14.7], [4.468, 6.746, 17.633], [5.705, 6.098, 10.849], [1.361, 2.736, 11.025], [10.291, 7.312, 8.354], [7.688, 7.738, 7.829], [4.943, 3.433, 7.942], [9.734, 1.007, 13.966], [8.811, 6.591, 8.161], [9.366, 3.856, 6.888], [3.839, 0.305, 6.587], [3.844, 8.08, 11.143], [5.399, 0.698, 6.983], [2.693, 3.078, 11.778], [8.211, 4.072, 16.46], [5.98, 5.785, 15.007], [4.088, 0.292, 17.003], [3.129, 7.603, 17.532], [9.485, 4.621, 15.569], [5.242, 8.067, 9.041], [7.377, 4.177, 11.133], [1.183, 6.443, 13.704], [3.756, 8.474, 9.612], [8.5, 3.417, 5.499], [6.584, 8.789, 8.418], [5.623, 2.583, 12.283], [2.792, 8.539, 16.255], [1.533, 9.385, 7.438], [3.312, 3.668, 7.731], [7.314, 9.8, 9.467], [6.955, 9.981, 12.089], [0.505, 9.265, 9.831], [5.182, 1.82, 8.174], [2.726, 9.724, 13.252], [8.151, 2.788, 13.076], [4.673, 4.873, 15.408], [1.046, 8.33, 8.617], [9.372, 10.35, 11.3], [8.249, 9.412, 23.013], [4.751, 0.347, 24.54], [6.304, 9.229, 18.884], [8.463, 0.024, 15.128], [1.336, 6.593, 20.583], [4.98, 5.201, 18.901], [9.741, 6.416, 19.067], [1.269, 9.198, 20.863], [9.807, 2.652, 20.432], [9.996, 5.279, 22.731], [1.244, 4.16, 23.017], [2.999, 0.024, 22.728], [2.997, 5.271, 22.722], [1.346, 0.058, 17.037], [9.999, 0.029, 22.72], [6.673, 3.873, 18.724], [1.132, 4.662, 18.39], [6.499, 6.747, 24.113], [1.247, 0.346, 24.541], [3.113, 8.768, 18.754], [4.669, 0.08, 19.084], [1.244, 2.788, 24.491], [3.133, 4.315, 19.031], [9.718, 3.818, 18.804], [4.744, 2.789, 24.495], [8.282, 5.243, 18.36], [2.996, 2.745, 22.535], [4.653, 9.225, 20.873], [6.556, 2.605, 20.388], [8.246, 5.599, 24.547], [8.146, 1.366, 20.599], [1.219, 3.512, 20.702], [4.987, 4.229, 16.871], [10.33, 1.148, 19.224], [9.997, 8.002, 22.534], [6.498, 8.0, 22.53], [6.306, 7.939, 20.362], [9.998, 6.749, 24.119], [4.748, 5.598, 24.536], [4.554, 6.66, 20.335], [9.999, 2.753, 22.533], [8.789, 0.804, 16.88], [2.999, 6.744, 24.11], [2.998, 7.997, 22.526], [10.0, 1.496, 24.115], [6.5, 0.028, 22.723], [6.499, 1.494, 24.118], [3.15, 2.741, 20.38], [8.258, 8.775, 20.767], [8.249, 0.346, 24.541], [1.248, 9.411, 23.012], [2.998, 1.494, 24.119], [10.198, 7.824, 20.425], [4.898, 3.976, 20.805], [8.248, 8.041, 24.486], [2.902, 7.745, 20.548], [4.747, 8.039, 24.484], [8.25, 2.788, 24.489], [4.748, 4.156, 23.016], [6.499, 5.275, 22.725], [8.248, 4.163, 23.018], [4.49, 3.564, 14.439], [10.149, 3.449, 14.684], [8.205, 3.941, 20.931], [1.25, 8.039, 24.485], [4.749, 9.41, 23.012], [8.275, 7.713, 12.9], [7.485, 7.019, 15.162], [1.25, 5.598, 24.542], [10.155, 8.983, 18.745], [6.493, 2.749, 22.538], [6.721, 1.158, 15.058], [4.159, 3.94, 12.493], [6.351, 1.302, 18.565], [2.785, 1.046, 19.419], [9.438, 8.617, 15.254], [1.279, 10.298, 19.103], [10.027, 7.345, 13.644], [10.318, 7.621, 17.062], [4.834, 1.342, 13.939], [3.365, 5.857, 15.165], [6.605, 2.558, 16.808], [8.1, 6.86, 16.986], [8.31, -0.082, 19.005], [8.981, 5.811, 14.565], [0.192, 1.645, 17.304], [6.851, 6.294, 19.36], [1.817, 6.678, 17.796], [-0.097, 5.363, 16.684], [4.875, 1.465, 20.594]]}, "notes_on_the_results": {"known_limit": "Where our DFT code holds a lanthanide's 4f shell in the core, it uses pslibrary's PAW files with an added f projector. That projector was set by agreement with VASP, so a repeat in VASP isn't wholly independent. "}, "run_times": ["melt and quench of 2 cells with the learned potential PET-MAD, 64 runs (162 atoms): 2,444 to 7,464 s each on 4 vCPUs (AMD EPYC, Intel Xeon).", "r²SCAN relaxation in our DFT code, 128 runs (162 atoms): 111 to 1,557 s each on 16 vCPUs (AMD EPYC, Intel Xeon).", "HSE06 single point in our DFT code, 4 runs (162 atoms): 434 to 1,188 s each on 16 vCPUs (AMD EPYC, Intel Xeon)."]}